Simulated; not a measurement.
{"formula": "Co3Si", "space_group": "I4/mcm", "property": "plasma frequency and Fermi velocity", "method": {"name": "r²SCAN", "program": "The DFT code and BoltzTraP2 26.3.1", "known_error": "In our tests on 28 metals, its plasma frequencies missed the measured ones by 13% in the median and were mostly too high, most of all in the magnets Fe and FeSn, at 1.7 and 2.6 times the measured."}, "notes": ["BoltzTraP2 interpolated the bands from 770 irreducible k-points. The sums over the Fermi surface are at 300 K, without spin–orbit coupling. The plasma frequency is Drude's, unscreened. All electrons are taken to have one mean free path λ, which isn't calculated. Correlations that make electrons heavier are left out.", "These are the figures of the magnetic order that is given, and can change much with that order.", "The remaining notes are on the crystal's structure and ground state.", "r²SCAN puts the magnetic metals Cr, Fe and Co too low in energy beside many of their compounds, so one that has been made can seem unstable, most of all where that element is among its competing phases.", "r²SCAN can give a metal moments that are too large, or that the real one lacks, and can choose the wrong order."], "caution": "The crystal's structure or ground state is in some doubt; see the notes after the results.", "structure": {"cell": {"a": 4.777, "c": 7.423}, "sites": [["Co", "4a", 0, 0, 0.25], ["Co", "8h", 0.213, 0.713, 0], ["Si", "4b", 0, 0.5, 0.25]], "relaxed_in": "r²SCAN", "starting_structure": "a calculated one from the Alexandria database"}, "values": {"plasma_frequency_eV": 2.57, "rms_fermi_velocity_1e5_m_per_s": 1.93, "resistivity_times_mean_free_path_1e-16_ohm_m2": 15.5, "lowest_plasma_frequency_eV": 2.5, "highest_plasma_frequency_eV": 2.6, "resistivity_times_mean_free_path_along_best_axis_1e-16_ohm_m2": 14.5, "resistivity_times_mean_free_path_along_worst_axis_1e-16_ohm_m2": 18.2, "spin_polarisation_of_current_percent": -6}, "ground_state": {"method": "r²SCAN", "program": "dft", "energy_above_hull_meV_per_atom": 107, "magnetic_order": "ferrimagnetic", "kind_of_order_is_decided_in_this_method": false}, "notes_on_the_results": {"notes": ["The plasma frequency is 2.60 eV in the ab plane and 2.50 along c, with a root mean square of 2.57.", "The resistivity times λ is 14.5 × 10⁻¹⁶ Ω m² in the ab plane and 18.2 along c, with a harmonic mean of 15.5.", "The mean plasma frequency is 1.76 eV for the majority spin and 1.87 eV for the minority spin, which add in squares. In these sums the two spins have 0.20 and 0.52 states per eV and atom, with root-mean-square velocities of 2.50 and 1.66 × 10⁵ m/s. With one relaxation time, the current's spin polarisation is 6%, in favour of the minority spin.", "The remaining notes are on the crystal's structure and ground state.", "The crystal lies 107 meV per atom above another structure of this formula, one built by analogy with a form of Fe₃Si, in space group Fm-3m.", "The magnetic order is undecided, since the lowest states are too close to rank with confidence.", "In its magnetic order, a distortion shifts atoms by up to 0.02 Å, which is averaged out in the structure that is given."]}, "run_times": {"this_property": ["r²SCAN single point with band energies, 9 runs (16 atoms, 512 k-points, spin-polarised): from 22 s (bands at 60 k-points) to 61 s (bands at 320 k-points) on 16 vCPUs, summing to 6.2 min.", "BoltzTraP2, band interpolation and Boltzmann transport, 4 runs (16 atoms): from 4 s (22 bands, 60 irreducible k-points) to 11 s (23 bands, 770 irreducible k-points) on 4 vCPUs (AMD EPYC), summing to 26 s.", "Together these used 1.7 vCPU-hours."]}}